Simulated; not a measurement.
{"material": "rutile TiO₂ with 1 Mg for Ti and 1 O vacancy in 8 formula units, in the lowest arrangement found, as a (110) film at −2% biaxial strain", "wanted": "its permittivity, soft modes and gap, as a capacitor's dielectric", "series": ["rutile TiO₂ with 1 Mg for Ti and 1 O vacancy in 8 formula units, in the lowest arrangement found, as a (hkl) film at −2% biaxial strain: the film's plane changes", "rutile TiO₂ with 1 Mg for Ti and 1 O vacancy in 8 formula units, in the lowest arrangement found, as a (110) film under biaxial strain: the strain changes"], "method": "Plane-wave PAW DFT in VASP 6.6.1 (a patched build, r10), at 0 K and without spin, in a neutral periodic cell, Ti₇MgO₁₅. It has a cutoff of 600 eV, mostly the GW potentials, a correction for Pulay stress, and 16 k-points, moved a quarter of a step off Γ. The learned potential PET-MAD relaxed all 5 distinct arrangements of the added and missing atoms, and the film keeps the stress-free cell's. It then searched for distortions from 33 shaken starts, and PBEsol relaxed its lowest minimum. The arrangements had two searches, of which the second and longer favoured symmetric ones, and replaced the first only if PBEsol put it 3 meV per formula unit lower. Each functional relaxed the atoms and the lattice itself, and went on downhill wherever a vibration at Γ was unstable, alone or with a strain, whose stiffness was taken from the learned potential. So only distortions with this cell's period were tried. The film is a bulk cell with no surfaces, which can stretch and shear out of its plane. Its strain is counted from the stress-free cell's lattice in the same functional, with the shear that its dopants' order gives it, and is positive in tension. Force constants are by central differences: along all 66 directions in PBEsol, and along the soft and polar ones (10 in r²SCAN+rVV10 and 11 in the LDA) in the others, with PBEsol's between the rest. Optical permittivities and Born charges are by perturbation theory, which VASP doesn't have for meta-GGAs. So each permittivity that is labelled r²SCAN+rVV10 has that functional's structure and forces, but PBEsol's optical part and Born charges on that structure. For fields of 1 MV/cm, the atoms are relaxed at fixed strain under the field's forces on their zero-field Born charges, with the symmetry that the field leaves. Gaps are on a finer mesh through Γ. A hybrid's is for the r²SCAN+rVV10 structure, as PBEsol's gap there plus the hybrid's change from it on a coarse mesh. The dielectric-dependent hybrid is PBE0 with its share of exact exchange set to 1 over PBEsol's mean optical permittivity there.", "definitions": "Permittivities are relative and at fixed strain, for one domain with classical ions at 0 K, and have no part from moving walls, hopping defects or carriers. a, b and c are the conventional axes of the ideal rutile structure, as this cell deforms them. Where it shears them, values along a, b and c are along the three perpendicular directions that lie nearest to them. A mean is a third of the trace. A numerical range is for every force constant being 0.1 eV/Å² stiffer or softer, and a permittivity is given as over a value where a direction that carries a dipole is too flat to resolve. The permittivity between two fields is the change in electric displacement over the change in field, each applied to the relaxed cell. An axis's soft mode is the lowest transverse vibration that gives at least a tenth of the ions' permittivity along it, or else the one that gives most. Where several give about a tenth, a slight change in the forces can change which that is. Even with no strain, a film's plane can split equal vibrations, and so their share. A negative frequency is an imaginary one. A polar distortion is one that allows a polarisation which the ions on their ideal sites wouldn't, and may be only a dopant's off-centring. Shifts are from the nearest ideal sites, less the anions' mean shift. Their polarisation has no part from the electrons, and includes that of the atoms that move around a dopant or vacancy, which isn't ferroelectricity. Space groups hold within 0.012 Å, and coordinations are Hoppe's effective ones. A cell's framework is the bonds of the cations on Ti's sites, up to 1.3 times each one's mean length. The cell counts as its phase while it keeps most of the ideal framework's bonds, gains few others, and keeps roughly its shape, so it may be tilted, distorted, or rebuilt around a dopant.", "known_errors": ["Against measurements, where the first method is judged by marks that were set beforehand. In these checks alone, a cell with any polar distortion counts as having a 1/ε of 0, since none of the measured crystals is ferroelectric.", "1/ε of rutile, anatase, SnO₂ and GeO₂ at room temperature, in r²SCAN+rVV10, PBEsol and the LDA: 7 values are off by a mean 27%, 31% and 21%, or with signs −23%, −31% and −19% (mark 20%). That misses.", "1/ε of rutile, titanates and BaZrO₃ under 50 K, in r²SCAN+rVV10, PBEsol and the LDA: 6 values are off by a mean 32%, 49% and 31%, or with signs −27%, −49% and −2.7% (mark 20%). That misses.", "1/ε between undoped oxides or their axes, in r²SCAN+rVV10, PBEsol and the LDA: 20 changes are off by 23%, 24% and 26% of their mean size (mark 50%); the sign is right in 20, 20 and 20 of 20 (mark 80%). That passes. Scored again afterwards, with each polar cell's own permittivity: 20 changes are off by 24%, 26% and 26% of their mean size; the sign is right in 20, 19 and 20 of 20.", "1/ε with doping or alloying, in rutile, perovskites and MgO, where Al in rutile has only a sign, in r²SCAN+rVV10, PBEsol and the LDA: 7 changes are off by 132%, 122% and 136% of their mean size (mark 50%); the sign is right in 8, 5 and 7 of 10 (mark 80%). That misses. Scored again afterwards, with each polar cell's own permittivity: 7 changes are off by 62%, 72% and 63% of their mean size; the sign is right in 8, 6 and 7 of 10.", "Anatase's soft mode under strain, with no measurement on strained rutile, in r²SCAN+rVV10, PBEsol and the LDA: 3 changes are off by 113%, 121% and 62% of their mean size (mark 50%); the sign is right in 3, 3 and 3 of 3 (mark 100%). That misses.", "SrTiO₃'s permittivity between ±1 MV/cm at room temperature, from a fit that is probably extrapolated, and which of two directions in rutile a field lowers more, in r²SCAN+rVV10, PBEsol and the LDA: 1 value is off by 39%, 54% and 17%, or with signs 39%, 54% and 17% (mark 30%); the sign is right in 1, 1 and 1 of 1 (mark 100%). That misses.", "Undoped oxides' soft modes at room temperature, in r²SCAN+rVV10, PBEsol and the LDA: 11 values are off by a mean 17%, 27% and 15%, or with signs −14%, −27% and −9% (mark 15%). That misses.", "Lattice constants from rutile to RuO₂, IrO₂ and SnO₂, in r²SCAN+rVV10, PBEsol and the LDA: 6 changes are off by 10%, 17% and 16% of their mean size (mark 20%); the sign is right in 6, 6 and 6 of 6 (mark 100%). That passes.", "Undoped oxides' lattice constants at room temperature, in r²SCAN+rVV10, PBEsol and the LDA: 12 values are off by a mean 0.2%, 0.3% and 1.2%, or with signs −0.2%, −0.3% and −1.2% (mark 0.5%). That passes.", "Undoped oxides' optical permittivity, which for the first method is PBEsol's on its structure, in r²SCAN+rVV10, PBEsol and the LDA: 7 values are off by a mean 15%, 16% and 15%, or with signs 15%, 16% and 15% (mark 10%). That misses.", "Undoped oxides' gaps, mostly optical ones, in HSE06, the dielectric-dependent hybrid, r²SCAN+rVV10, PBEsol and the LDA: 18 values are off by a mean 8%, 6%, 29%, 42% and 40%, or with signs −2.6%, 3.0%, −29%, −42% and −40% (mark 10%); 11 changes are off by 38%, 20%, 38%, 48% and 43% of their mean size (mark 50%); the sign is right in 10, 11, 10, 9 and 10 of 11 (mark 80%). That passes.", "Undoped rutile TiO₂ is much too soft here. Its permittivity in r²SCAN+rVV10 is about 270 along a and 440 along c, against a measured 90 and 167 at room temperature, and 115 and 251 at 4 K (Samara and Peercy). So it probably turns polar too readily with strain or dopants. In PBEsol even the stress-free crystal distorts, by its vibration at (½, ½, ¼), which the real one doesn't.", "A ferroelectric cell's permittivity is that of one frozen domain. So a dopant or strain that makes it more polar can lower it here, and yet raise it at room temperature, by bringing the Curie point nearer. No such permittivity has a check against measurements.", "A finer k-mesh moved a soft mode's force constant by up to 0.1 eV/Å² in rutile, anatase and SrTiO₃, which is about 3% of a permittivity of 100, and 30% of one of 1,000. Equivalent axes can differ by as much. Four cases were repeated whole on finer meshes, which moved their gaps by under 1%.", "In the first 63 repeats in Quantum ESPRESSO, with other potentials, PBEsol's 1/ε differed by a median 3%. Soft crystals differed more: KTaO₃'s permittivity was about 330 here and 2,500 there, and BaO's 109 and 75.", "A doped cell is one arrangement, and not an average over them. So the arrangement, and the cell's shape, can decide the sign of a change, and of a trend with the share.", "The learned potential slightly favours polar forms. Of the first 135 cells that were searched again from another seed, two ended lower, by 1 and 4 meV per formula unit. "], "doubts": ["Some of these results are doubtful; see the notes after them."], "static_permittivity_normal_to_the_film": {"r²SCAN+rVV10": 65.8, "PBEsol": 74.2, "LDA": 68.6}, "static_permittivity_along_a_b_c": {"r²SCAN+rVV10": [48.0, 48.0, 43.0], "PBEsol": [52.9, 52.9, 47.1], "LDA": [49.6, 49.6, 41.3]}, "mean_static_permittivity": {"r²SCAN+rVV10": 46.3, "PBEsol": 51.0, "LDA": 46.8}, "principal_static_permittivities": {"r²SCAN+rVV10": [30.2, 40.4, 68.4], "PBEsol": [31.7, 43.9, 77.4], "LDA": [30.5, 39.3, 70.6]}, "optical_permittivity_along_a_b_c": {"PBEsol on the r²SCAN+rVV10 structure": [5.9, 5.9, 6.68], "PBEsol": [5.85, 5.85, 6.64], "LDA": [6.0, 6.0, 6.74]}, "normal to the film": {"static_permittivity's_numerical_range": {"r²SCAN+rVV10": [63.1, 68.9], "PBEsol": [70.3, 78.8], "LDA": [65.7, 71.9]}, "permittivity_between_fields_of_±1_MV_per_cm": {"r²SCAN+rVV10": 66.3, "PBEsol": 73.2, "LDA": 70.9}, "polarisation_gained_in_each_field_uC_per_cm2": {"r²SCAN+rVV10": [6.09, 5.47], "PBEsol": [6.63, 6.16], "LDA": [6.93, 5.45]}, "energy_stored_in_each_field_J_per_cm3": {"r²SCAN+rVV10": [3.11, 2.66], "PBEsol": [3.32, 2.97], "LDA": [3.66, 2.64]}}, "soft_mode_along_a_b_c_per_cm": {"r²SCAN+rVV10": [95, 95, 165], "PBEsol": [87, 87, 158], "LDA": [98, 98, 162]}, "its_share_of_the_ions'_permittivity": {"r²SCAN+rVV10": [0.31, 0.31, 0.2], "PBEsol": [0.39, 0.39, 0.17], "LDA": [0.38, 0.38, 0.1]}, "the_cell's_lowest_and_highest_optical_vibration_per_cm": {"PBEsol": [87, 871]}, "gap_eV": {"r²SCAN+rVV10": 2.66, "PBEsol": 2.29, "LDA": 2.26, "HSE06": 3.89, "dielectric-dependent hybrid": 3.8}, "dielectric-dependent_hybrid's_share_of_exact_exchange": 0.162, "space_group": {"r²SCAN+rVV10": "Cm, whose arrangement is itself polar", "PBEsol": "Cm, whose arrangement is itself polar", "LDA": "Cm, whose arrangement is itself polar"}, "a_b_c_A": {"r²SCAN+rVV10": [4.586, 4.586, 2.923], "PBEsol": [4.6, 4.6, 2.914], "LDA": [4.551, 4.551, 2.893]}, "angles_deg": {"r²SCAN+rVV10": [89.9, 89.9, 86.6], "PBEsol": [89.9, 89.9, 86.4], "LDA": [89.9, 89.9, 86.6]}, "volume_per_formula_unit_A3": {"r²SCAN+rVV10": 30.68, "PBEsol": 30.77, "LDA": 29.91}, "mean_polar_shift_of_Ti_along_a_b_c_A": {"r²SCAN+rVV10": [-0.01, -0.01, -0.088], "PBEsol": [-0.012, -0.012, -0.093], "LDA": [-0.007, -0.007, -0.09]}, "polarisation_of_the_ions'_shifts_by_formal_charges_uC_per_cm2": {"r²SCAN+rVV10": 15.2, "PBEsol": 16.2, "LDA": 15.8}, "as_a_film": {"normal_along_a_b_c": [0.71, 0.71, 0.0], "mean_stress_in_the_plane_GPa": {"r²SCAN+rVV10": -10.6, "PBEsol": -9.9, "LDA": -10.8}, "energy_over_the_stress-free_cell_meV_per_formula_unit": {"r²SCAN+rVV10": 40.4, "PBEsol": 38.3, "LDA": 40.1}}, "what_explains_them_in_r²SCAN+rVV10": {"by_element": {"Mg": {"mean_bond_A": 1.957, "shortest_bond_A": 1.928, "coordination": 4.9, "largest_shift_A": 0.12, "mean_PBEsol_born_charge_along_a_b_c_e": [2.33, 2.33, 2.34]}, "Ti": {"mean_bond_A": 1.911, "shortest_bond_A": 1.73, "coordination": 5.4, "largest_shift_A": 0.43, "mean_PBEsol_born_charge_along_a_b_c_e": [5.4, 5.4, 6.31]}, "O": {"largest_shift_A": 0.17, "mean_PBEsol_born_charge_along_a_b_c_e": [-2.67, -2.67, -3.1]}}, "framework's_bonds": {"ideal": 45, "lost": 0, "new": 0}, "cations_on_the_sites_beside_each_anion_vacancy": ["Mg Ti Ti"], "valence_edge": {"over_the_mean_potential_at_the_oxygen_cores_eV": 122.63, "elements'_shares": {"O": 0.97}}, "conduction_edge": {"over_the_mean_potential_at_the_oxygen_cores_eV": 125.28, "elements'_shares": {"Ti": 0.92, "O": 0.08}}}, "changes": {"from": "rutile TiO₂ with 1 Mg for Ti and 1 O vacancy in 8 formula units, in the lowest arrangement found, as a (110) film at 0% biaxial strain", "1000 over the static permittivity normal to the film": {"r²SCAN+rVV10": 0.7, "PBEsol": 0.2, "LDA": -0.8, "methods_agree_on_the_sign": "no"}, "1000 over the mean static permittivity": {"r²SCAN+rVV10": 8.9, "PBEsol": 10.1, "LDA": 7.2, "methods_agree_on_the_sign": "yes"}, "the permittivity between fields of ±1 MV/cm normal to the film": {"r²SCAN+rVV10": -7.9, "PBEsol": -8.7, "LDA": 5.7, "methods_agree_on_the_sign": "no"}, "the gap, in eV": {"r²SCAN+rVV10": 0.08, "PBEsol": 0.08, "LDA": 0.07, "HSE06": 0.11, "dielectric-dependent hybrid": 0.15, "methods_agree_on_the_sign": "yes"}}, "r²SCAN+rVV10_structure": {"cell_A": [[4.72, 4.72, 0.009], [4.449, -4.449, 0.0], [-4.587, -0.138, -5.849]], "fractional_positions": {"Mg": "0.3562 0.8646 0.7292", "Ti": "0.1154 0.6341 0.2681; 0.9010 0.3908 0.7815; 0.2276 0.2517 0.5034; 0.6199 0.1470 0.2940; 0.0641 0.9993 0.9987; 0.7257 0.7473 0.4946; 0.5028 0.4941 0.9881", "O": "0.3791 0.1788 0.7464; 0.3791 0.5675 0.7464; 0.0313 0.7403 0.4807; 0.4412 0.7397 0.4794; 0.1123 0.3104 0.2369; 0.1123 0.9265 0.2369; 0.2008 0.4985 0.9969; 0.8729 0.0702 0.7558; 0.8729 0.6855 0.7558; 0.5498 0.2545 0.5091; 0.9444 0.2531 0.5062; 0.6297 0.4191 0.2437; 0.3337 0.0035 0.0071; 0.6297 0.8245 0.2437; 0.8034 0.4989 0.9977"}}, "notes_on_the_results": {"doubts": ["The dopants have one of several orientations to the film, the same at every strain. In the stress-free cell, PBEsol's permittivity is 75.4 normal to this plane, and 75.4 to 99.3 over the planes that are equivalent without dopants or distortions.", "In r²SCAN+rVV10, PBEsol and the LDA the cell is polar, so its permittivity may be a frozen ferroelectric's, and far from that at room temperature."]}, "run_times": ["a search with the learned potential PET-MAD, 2 runs (23 atoms): 64 to 79 s each on 16 vCPUs (AMD EPYC, Intel Xeon).", "a search with the learned potential PET-MAD (23 atoms): 130 s on 32 vCPUs (AMD EPYC).", "PBEsol relaxation in VASP, 6 runs (23 atoms): 146 to 376 s each on 16 vCPUs (AMD EPYC, Intel Xeon).", "PBEsol forces on displaced atoms in VASP, 12 runs (23 atoms): 739 to 1,179 s each on 16 vCPUs (AMD EPYC, Intel Xeon).", "r²SCAN+rVV10 relaxation in VASP, 2 runs (23 atoms): 922 to 1,300 s each on 16 vCPUs (AMD EPYC).", "PBEsol permittivity and Born charges by perturbation theory in VASP, 3 runs (23 atoms): 821 to 850 s each on 16 vCPUs (AMD EPYC, Intel Xeon).", "r²SCAN+rVV10 forces on displaced atoms in VASP, 8 runs (23 atoms): 615 to 1,053 s each on 16 vCPUs (AMD EPYC, Intel Xeon).", "r²SCAN+rVV10 relaxation under constant forces in VASP, 3 runs (23 atoms): 963 to 1,639 s each on 16 vCPUs (AMD EPYC, Intel Xeon).", "r²SCAN+rVV10 levels on a fine mesh in VASP (23 atoms): 328 s on 16 vCPUs (Intel Xeon).", "PBEsol relaxation under constant forces in VASP, 2 runs (23 atoms): 323 to 385 s each on 16 vCPUs (AMD EPYC).", "PBEsol levels on a fine mesh in VASP, 3 runs (23 atoms): 156 to 324 s each on 16 vCPUs (AMD EPYC, Intel Xeon).", "LDA relaxation in VASP, 2 runs (23 atoms): 297 to 546 s each on 16 vCPUs (AMD EPYC).", "LDA forces on displaced atoms in VASP, 4 runs (23 atoms): 150 to 830 s each on 16 vCPUs (AMD EPYC, Intel Xeon).", "LDA permittivity and Born charges by perturbation theory in VASP (23 atoms): 853 s on 16 vCPUs (AMD EPYC).", "LDA relaxation under constant forces in VASP, 2 runs (23 atoms): 264 to 382 s each on 16 vCPUs (AMD EPYC).", "LDA levels on a fine mesh in VASP (23 atoms): 157 s on 16 vCPUs (Intel Xeon).", "HSE06 single point in VASP, 2 runs (23 atoms): 557 to 565 s each on 32 vCPUs (AMD EPYC).", "dielectric-dependent hybrid single point in VASP (23 atoms): 576 s on 32 vCPUs (AMD EPYC)."]}